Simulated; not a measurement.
{"formula": "Pd7GaAs2Te2", "space_group": "I4/mmm", "property": "Bader charges", "method": {"name": "r²SCAN, with Bader's analysis of the density", "program": "our DFT code", "known_error": "In our tests on over 100 crystals, our DFT code's and VASP's mean charges of an element differed by 0.01 e in the median, and by about 0.3 e at most, in perchlorates, where our DFT code's match a calculation with all the electrons."}, "notes": ["Sites are numbered by element in the order of the structure's list, and are given only where an element's atoms differ by 0.05 e or more.", "A Bader charge is not an oxidation state: in a salt it's usually smaller, and in an alloy it also counts how the atoms share the space.", "Our own script averages the atoms' charges, and gives any maximum of the density on a bond between two like atoms of a non-metal or metalloid to those atoms.", "Electrons between the atoms, as in an electride, count as an atom's unless the density has a maximum there.", "The values leave out spin–orbit coupling."], "values": {"mean_charges_e": {"Pd": -0.17, "Ga": 0.66, "As": 0.16, "Te": 0.12}, "charges_of_unlike_sites_e": {"Pd1": -0.29, "Pd2": -0.12, "Pd3": -0.17}, "mean_basin_volumes_Å3": {"Pd": 17.3, "Ga": 12.3, "As": 19.6, "Te": 26.6}}, "structure": {"cell": {"a": 3.933, "c": 29.178}, "sites": [["Pd", "2a", 0, 0, 0], ["Pd", "4e", 0, 0, 0.2001], ["Pd", "8g", 0, 0.5, 0.0666], ["Ga", "2b", 0, 0, 0.5], ["As", "4e", 0, 0, 0.1166], ["Te", "4e", 0, 0, 0.2926]], "relaxed_in": "r²SCAN", "starting_structure": "a calculated one from the Alexandria database"}, "ground_state": {"method": "r²SCAN", "program": "our DFT code", "energy_above_hull_meV_per_atom": 43, "magnetic_order": "none"}, "run_times": {"this_property": ["Our DFT code, r²SCAN single point with Bader charges (12 atoms, 400 k-points): 52 s on 4 vCPUs (Intel Xeon)."]}}